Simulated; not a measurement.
{"formula": "Ga2Se3", "space_group": "Cc", "property": "relaxed structure and ground state", "method": {"name": "r²SCAN-L", "program": "VASP 6.6.1", "in_general": "The crystal is relaxed with density functional theory in VASP, a plane-wave PAW code, using r²SCAN-L, a meta-GGA functional that takes the density's Laplacian in place of the orbitals' kinetic energy, with spin. DFT starts from a learned potential's guess (PET-MAD or PET-OMat) where that lies near the starting structure, and from the starting structure too where the guess goes far. A few collinear magnetic orders are tried wherever a moment survives, and the relaxation keeps the starting symmetry unless such an order lowers it. All this is at 0 K, for perfectly ordered crystals, without zero-point energy, spin–orbit coupling, a Hubbard U or long-range dispersion forces. VASP gives the energies, forces and stresses, and our own optimiser moves the atoms and the cell, with the stress corrected for the finite cutoff. With moments it converges badly in VASP at these settings. In our tests on 16 small magnets a tenth of its runs failed, and only four crystals had a result after four or more hours on 16 CPUs. Four elements that it doesn't take here converged in it to energies that seem too low by over 0.1 eV per atom, and a compound could do the same.", "caveats": ["In our tests this functional took one or more elements, which it isn't run on, to energies that seem too low by over 0.1 eV per atom. A compound could do the same."]}, "structure": {"cell": {"a": 6.741, "b": 11.846, "c": 6.709, "beta": 108.56}, "sites": [["Ga", "4a", 0, 0.0853, 0], ["Ga", "4a", 0.0321, 0.2514, 0.5032], ["Se", "4a", 0.1336, 0.4152, 0.3618], ["Se", "4a", 0.1445, 0.2577, 0.8902], ["Se", "4a", 0.1639, 0.0781, 0.3853]], "relaxed_in": "r²SCAN-L", "starting_structure": "a measured one from the Crystallography Open Database", "before_relaxation": {"space_group": "Cc", "cell": {"a": 6.66, "b": 11.65, "c": 6.66, "beta": 108.12}, "sites": [["Ga", "4a", 0, 0.0798, 0], ["Ga", "4a", 0.0301, 0.2568, 0.5033], ["Se", "4a", 0.1312, 0.4207, 0.3632], ["Se", "4a", 0.1411, 0.2572, 0.8927], ["Se", "4a", 0.1678, 0.0818, 0.3884]]}}, "values": {"volume_Å3_per_atom": 25.4, "density_g_per_cm3": 4.92, "formation_energy_eV_per_atom": -0.661, "band_gap_eV": 1.36, "least_direct_gap_eV": 1.36, "magnetic_order": "none"}, "measured": ["Measured at an unlisted temperature: a = 6.660 Å, b = 11.650 Å, c = 6.660 Å and β = 108.12° (Acta Crystallographica C 39, 968, 1983; COD 2020137). The relaxed volume is 3.4% larger. In the measured cell, the relaxed fractional coordinates put every atom within 0.07 Å of its measured place."], "notes_on_the_results": {"notes": ["Relaxed Ga₂Se₃: space group Cc, 10 atoms in the primitive cell, 25.40 Å³ per atom, 4.92 g/cm³", "Neighbours: Ga1 has 4 Se (1 at 2.35 and 3 at 2.47 Å) [GaSe₄ tetrahedron, angles 102 to 119°]. Ga2 has 4 Se at 2.36 to 2.48 Å [GaSe₄ tetrahedron, angles 105 to 112°]. Se1 has 2 Ga at 2.35 and 2.36 Å (104° apart). Se2 has 3 Ga (1 at 2.46, 1 at 2.47 and 1 at 2.48 Å). Se3 has 3 Ga at 2.47 Å. The shortest Ga–Ga distance is 3.71 Å.", "Formation energy: −0.661 eV per atom, from α-Ga (space group Cmce) and trigonal Se (space group P3_121).", "Magnetism: no moments survive from a start with parallel spins.", "Band gap (r²SCAN-L): 1.36 eV, direct, at Γ."]}, "run_times": {"this_calculation": ["VASP, r²SCAN-L single point (10 atoms, 3×3×3 k-mesh, spin-polarised, light settings): 3.0 min on 4 vCPUs (Intel Xeon).", "VASP, r²SCAN-L single point (10 atoms, 100 k-points): 4.3 min on 16 vCPUs (AMD EPYC).", "The learned potential PET-OMat, finite-difference Hessian to precondition DFT's relaxation (10 atoms): 8 s on 4 vCPUs (AMD EPYC).", "VASP, r²SCAN-L relaxation (10 atoms, 3×3×3 k-mesh, 3 steps): 5.1 min on 16 vCPUs (AMD EPYC).", "VASP, r²SCAN-L single point with band energies (10 atoms, 36 k-points, bands at 73 k-points): 4.0 min on 16 vCPUs (AMD EPYC).", "Together these used 3.8 vCPU-hours."]}}